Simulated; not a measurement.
{"formula": "SmAsTe", "space_group": "Pnma", "property": "effective masses", "method": {"name": "r²SCAN+rVV10 without spin–orbit coupling or phonons, as the bare bands' conductivity masses, averaged over each edge's carriers at 300 K", "program": "Our DFT code and BoltzTraP2 26.3.1", "known_error": "We have no test with 4f electrons in the core, and in our tests against HSE06 with spin–orbit coupling, r²SCAN's mean masses were 8% off for the electrons of 12 semiconductors and 13% off for the holes of nine, which were mostly too light."}, "notes": ["A carrier's mass is the harmonic mean over directions.", "The distance to the next band is the least at one k-point, among the states within 0.1 eV of the edge.", "Spin–orbit coupling on its heavy atoms can change the masses markedly.", "Real 4f levels, which are left out, can lie within the gap, and then take the place of a band edge.", "Coordinates of k are in the reciprocal axes of the conventional cell.", "The remaining notes are on the crystal's structure and ground state.", "Sm is calculated as trivalent, with its 4f electrons held in the core, so their moment and levels are left out. Its PAW file is pslibrary's, regenerated with an added f projector that was set by agreement with VASP.", "Sm's empty 4f level may really lie below the conduction band, and narrow the gap.", "Without spin–orbit coupling, a narrow gap in r²SCAN+rVV10 of a compound of Sb, Te, Hg or Tl can be too wide as well as too narrow.", "The ground state's values with spin–orbit coupling are our DFT code's without it, plus the changes that VASP finds in r²SCAN, since our DFT code can't add it with our PAW files that hold 4f electrons in the core."], "caution": "The crystal's structure or ground state is in some doubt; see the notes after the results.", "structure": {"cell": {"a": 7.636, "b": 4.085, "c": 10.048}, "sites": [["Sm", "4c", 0.2285, 0.25, 0.1583], ["As", "4c", 0.0938, 0.25, 0.4613], ["Te", "4c", 0.0874, 0.25, 0.8516]], "relaxed_in": "r²SCAN+rVV10", "starting_structure": "a measured one from the Crystallography Open Database"}, "values": {"electron_mass_mₑ": 0.2, "electron_masses_by_direction_mₑ": {"along b": 0.19, "along c": 0.2, "along a": 0.21}, "electron_density_of_states_mass_mₑ": 0.31, "effective_density_of_conduction_states_at_300_K_per_cm3": 4.4e+18, "conduction_bottom_at": "zone-boundary point k = (0.5, 0, 0.5)", "distance_to_the_next_conduction_band_eV": 0.0, "hole_mass_mₑ": 0.36, "hole_masses_by_direction_mₑ": {"along a": 0.23, "along b": 0.34, "along c": 1.1}, "hole_density_of_states_mass_mₑ": 1.1, "effective_density_of_valence_states_at_300_K_per_cm3": 3e+19, "valence_top_at": "near k = (0.3, 0, 0.05)", "distance_to_the_next_valence_band_eV": 0.0}, "ground_state": {"method": "r²SCAN+rVV10", "program": "our DFT code", "energy_above_hull_meV_per_atom": 0, "magnetic_order_without_4f_moments": "none"}, "notes_on_the_results": {"notes": ["Two bands meet at the conduction bottom.", "The remaining notes are on the crystal's structure and ground state.", "Learned potentials relaxed some other structures of this formula and put them higher, and DFT didn't calculate them, so one may still be lower.", "The ground state's band edges weren't searched for again with spin–orbit coupling, so its gap with that may be too wide."]}, "run_times": {"this_property": ["Our DFT code, r²SCAN+rVV10 single point with band energies, 6 runs (12 atoms, 72 k-points): from 9 s (bands at 40 k-points) to 29 s (bands at 320 k-points) on 16 vCPUs (AMD EPYC), summing to 1.9 min.", "Our DFT code, r²SCAN+rVV10 single point with band energies (12 atoms, 72 k-points, bands at 1 k-point): 14 s on 4 vCPUs (AMD EPYC).", "BoltzTraP2, band interpolation and Boltzmann transport (12 atoms, 4 bands, 639 irreducible k-points): 15 s on 4 vCPUs (AMD EPYC).", "Together these used 32 vCPU-minutes."]}}